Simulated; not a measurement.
{"formula": "LiNb8O10", "space_group": "I4_1/amd", "property": "electric field gradients and quadrupole couplings", "method": {"name": "r²SCAN", "program": "dft", "known_error": "In our tests on 74 crystals, 83 quadrupole couplings of various elements lay typically 10% from the measured ones, and within 25% four times in five, though small ones can be far off."}, "notes": ["The gradients are for atoms at rest. Vzz is the tensor's principal value of largest size. A coupling is the size of eQVzz/h, for the isotope's tabulated quadrupole moment Q (Stone, IAEA, INDC(NDS)-0833, 2021). A site's number counts its element's sites in the structure's order."], "caution": "Some of these results are doubtful; see the notes after them.", "values": {"sites": {"Li": {"Vzz_1e21_V_per_m2": 0.05, "asymmetry": 0.0, "isotope": "7Li", "quadrupole_coupling_size_MHz": 0.049, "highest_NQR_line_MHz": 0.024}, "Nb1": {"Vzz_1e21_V_per_m2": 0.97, "asymmetry": 0.67, "Vzz_axis": "at 45° to its shortest bond (to O)", "isotope": "93Nb", "quadrupole_coupling_size_MHz": 7.47, "highest_NQR_line_MHz": 1.2}, "Nb2": {"Vzz_1e21_V_per_m2": 5.5, "asymmetry": 0.33, "Vzz_axis": "towards a neighbouring O", "isotope": "93Nb", "quadrupole_coupling_size_MHz": 42.6, "highest_NQR_line_MHz": 7.04}, "O1": {"Vzz_1e21_V_per_m2": -6.21, "asymmetry": 0.3, "isotope": "17O", "quadrupole_coupling_size_MHz": 3.85, "highest_NQR_line_MHz": 1.13}, "O2": {"Vzz_1e21_V_per_m2": 1.31, "asymmetry": 0.98, "isotope": "17O", "quadrupole_coupling_size_MHz": 0.809, "highest_NQR_line_MHz": 0.215}, "O3": {"Vzz_1e21_V_per_m2": 1.92, "asymmetry": 0.2, "isotope": "17O", "quadrupole_coupling_size_MHz": 1.19, "highest_NQR_line_MHz": 0.353}}}, "structure": {"origin_choice": 2, "cell": {"a": 6.058, "c": 25.636}, "sites": [["Li", "4a", 0, 0.75, 0.125], ["Nb", "16h", 0, 0.0045, 0.5761], ["Nb", "16h", 0, 0.0073, 0.2511], ["O", "8c", 0, 0, 0], ["O", "16h", 0, 0.0175, 0.1675], ["O", "16h", 0, 0.021, 0.337]], "relaxed_in": "r²SCAN", "starting_structure": "a calculated one from the Alexandria database"}, "ground_state": {"method": "r²SCAN", "program": "dft", "energy_above_hull_meV_per_atom": 99, "magnetic_order": "none"}, "notes_on_the_results": {"notes": ["By Löwdin's projections, Nb1's d orbitals hold 3.62 electrons, and dxy + dx²−y² − (dxz + dyz)/2 − dz² is +0.34, with z along the axis of Vzz; Nb2's d orbitals hold 3.84 electrons, and dxy + dx²−y² − (dxz + dyz)/2 − dz² is +0.20, with z along the axis of Vzz. These counts move charge from anions to cations, so they compare only between sites with like neighbours, and to about 0.03 electron. A positive imbalance makes Vzz more positive, but uneven p orbitals, which aren't counted, often outweigh it.", "At Li, O1, O2 and O3, a coarser mesh of k-points may change the gradient by up to a quarter, or by 0.04 × 10²¹ V/m² where it is small.", "Where the asymmetry is near 1, Vzz's sign and axis say little."]}, "run_times": {"this_property": ["r²SCAN single point with electric field gradients, 2 runs (38 atoms): 20 s (243 k-points) and 20 s (147 k-points) on 16 vCPUs (Intel Xeon).", "r²SCAN single point (38 atoms, 243 k-points): 16 s on 16 vCPUs (AMD EPYC).", "Together these used 15 vCPU-minutes."]}}